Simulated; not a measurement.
{"material": "amorphous SiO₂/largely crystalline HfO₂ with an oxide layer of 50% Al and 50% Bi", "family": "dipole layers between amorphous silica and largely crystalline hafnia", "design": {"dopant": "Bi", "codopant": "Al", "share": 50}, "added_cations_1e14_per_cm2": {"Al": 3.63, "Bi": 3.63}, "method": "Learned potentials made this structure. NEP89 quenched the two films, and PET-MAD relaxed them, and then, with every mass set to 25 u, melted the middle of the stack at 5000 K, held it at 3200 K for 4.5 ps, cooled it to 1400 K in 9 ps and then to 100 K, and relaxed it. r²SCAN at 500 eV (PAW, Γ point, dipole correction) then relaxed it for up to 12 steps, towards 0.12 eV/Å. Atoms tagged 0 stayed where the potentials put them, and those tagged 2 moved as one body. The undoped stacks' and crystalline oxides' values were calculated beforehand in the DFT code, with the same PAW files. A threshold shift is the vacuum step of a blank, which is the same stack with a layer of HfO₂, less this stack's.", "check_against_measurements": "This method missed its check: for six elements, differences between mean shifts were 0.32 V off, where 0.25 was allowed and predicting no change gives 0.44. That supports a large change's direction, and not its size. The other quantities are unchecked. Measured with Al alone, in other stacks: +40 mV for each 10¹⁴/cm² (Suarez-Segovia et al., IEEE Electron Device Letters), and +0.12 V for 0.56 nm of its oxide (Zheng et al., IEEE Transactions on Electron Devices, 2022). No measured shift was compared for Bi.", "limits": "There is no silicon channel, gate metal or fixed charge, and the layer was put at the interface by hand. The potentials have no explicit long-range electrostatics. PET-MAD's energies favour large dipoles more than r²SCAN's do, so it probably exaggerates differences between layers. The slab's free faces can set its gap. The melt's height is fixed by an assumed volume for each oxide, which the added thickness mostly repeats.", "note": "This is one small glass. Its step scatters from glass to glass by 0.6 to 1.2 V, depending on the layer, so only the mean of many is a prediction. A state's shares are as the DFT code divides it among the atoms, and another division would give other shares.", "zero_of_the_shifts": "The blank only adds HfO₂ to HfO₂, which should shift nothing, yet its vacuum step lies 0.26 ± 0.05 V from that of the stack with no layer, for an unknown cause. So the zero of these shifts is unsure by about that much, and those from the blank were mostly more negative than the measured ones.", "threshold_shift_of_all_cells_V": {"mean": -0.333, "standard_error": 0.073, "cells": 126, "mean_from_the_stack_with_no_layer": -0.07}, "r2SCAN": {"vacuum_step_hafnia_less_silica_eV": -1.286, "slab_gap_eV": 3.552, "highest_filled_state_shares": {"Si": 0.0, "O": 0.92, "Hf": 0.01, "Al": 0.02, "Bi": 0.05}, "lowest_empty_state_shares": {"Si": 0.0, "O": 0.41, "Hf": 0.05, "Al": 0.01, "Bi": 0.53}, "threshold_shift_V": -0.567, "largest_force_left_eV_per_angstrom": 0.297, "dopants": {"Al": {"effective_coordination_number": 4.2, "oxygen_bond_angstrom": 1.785, "share_of_its_oxygens_on_Si": 0.19, "share_of_its_oxygens_on_Hf": 0.69}, "Bi": {"effective_coordination_number": 3.39, "oxygen_bond_angstrom": 2.162, "share_of_its_oxygens_on_Si": 0.14, "share_of_its_oxygens_on_Hf": 0.79}}, "Si_O_Si_bridges": 46, "oxygens_on_one_Si": 4, "O_O_bonds": 0}, "structure_from_the_learned_potentials": {"cell_angstrom": [10.5, 10.5, 29.0], "elements": "Si Si Si O O O O O Si O O O O O O O O O Si O Si O O O Si O O O O O Si O Si O O Si Si O Si Si Si O O O Si O O O Si O O Si O Si Si O O O O O O O O Si O O O Si Si O Si Si Hf O O Hf Hf O Hf O O O O O O Hf O Hf O Hf Hf O O Hf Hf O O O O Hf O O Hf O O O O Hf Hf Hf O Hf O O O O O Hf O O O O O Hf O Hf Hf O Hf O O O Hf O Hf O O O O O Hf O O O O Al O O Al O Al O Bi O Bi O Bi Bi Al O O O O O", "tags": "10100011001001011011010010101011010110001111011001101101000110010101100012212221222112122222121212221112112111221111212111212122111122222121112111111111111111111111", "positions_angstrom": [[5.34, 8.212, 11.193], [5.356, 6.507, 5.859], [5.51, 1.561, 9.212], [4.18, 5.397, 5.698], [1.628, 4.806, 5.626], [1.114, 8.47, 7.793], [4.367, 1.886, 10.352], [5.45, 3.983, 11.968], [8.049, 5.33, 6.071], [6.78, 2.412, 8.524], [10.251, 1.701, 13.226], [6.089, 2.103, 6.007], [2.906, 4.525, 7.922], [3.226, 2.484, 12.479], [0.042, 10.028, 5.994], [8.78, 3.395, 11.821], [5.525, 6.768, 11.924], [6.75, 5.894, 5.266], [3.173, 5.542, 9.193], [6.171, 9.332, 12.034], [1.043, 8.726, 6.201], [5.733, 8.062, 9.635], [2.514, 9.02, 5.642], [9.442, 9.755, 8.327], [0.576, 0.998, 9.539], [4.476, 9.098, 7.545], [2.818, 8.442, 13.608], [7.927, 3.803, 6.579], [2.617, 0.028, 11.892], [8.487, 1.21, 6.776], [8.878, 4.817, 11.061], [9.862, 1.522, 10.456], [0.017, 8.71, 8.951], [10.126, 5.703, 11.682], [3.513, 2.834, 5.985], [3.006, 1.478, 11.196], [9.304, 1.838, 11.949], [0.571, 7.324, 5.54], [4.574, 1.642, 6.358], [4.758, 7.742, 8.379], [4.789, 2.803, 12.848], [1.87, 1.786, 10.104], [6.348, 0.484, 10.104], [5.619, 1.389, 12.643], [0.358, 5.767, 5.979], [9.176, 4.781, 9.468], [3.767, 8.471, 11.115], [5.62, 6.753, 7.442], [9.351, 6.058, 8.505], [1.98, 5.587, 10.311], [7.356, 5.419, 10.994], [4.083, 9.208, 5.964], [4.658, 5.265, 9.911], [1.19, 6.237, 11.622], [9.804, 0.37, 7.198], [9.734, 7.381, 9.397], [4.896, 7.964, 5.24], [0.142, 5.61, 7.6], [4.504, 1.344, 7.963], [8.047, 0.803, 12.129], [1.942, 5.841, 12.986], [0.369, 1.413, 7.903], [4.37, 0.25, 5.54], [5.743, 5.327, 11.153], [9.456, 5.36, 5.244], [0.773, 9.875, 9.871], [3.315, 7.041, 8.545], [2.524, 8.888, 12.058], [6.554, 0.406, 11.723], [8.207, 6.273, 7.391], [3.06, 4.377, 6.299], [7.349, 2.369, 6.988], [6.609, 7.562, 18.113], [9.866, 5.193, 23.704], [6.369, 8.0, 23.759], [8.186, 10.267, 19.652], [1.119, 9.151, 23.328], [9.868, 10.443, 23.705], [8.117, 3.901, 23.333], [8.224, 3.545, 17.988], [1.118, 7.681, 21.938], [1.116, 5.157, 21.746], [2.866, 5.194, 23.7], [9.855, 1.079, 20.119], [1.456, 0.528, 15.235], [2.868, 1.318, 22.23], [6.535, 1.311, 16.331], [8.12, 9.15, 23.333], [6.365, 2.751, 23.76], [6.367, 1.314, 22.235], [1.117, 3.901, 23.328], [8.115, 2.43, 21.946], [6.549, 3.684, 19.871], [2.868, 6.567, 22.23], [8.142, 4.929, 19.583], [4.626, 10.407, 21.747], [6.094, 3.853, 16.646], [2.869, 8.004, 23.755], [4.623, 5.158, 21.748], [4.618, 3.901, 23.33], [2.887, 6.3, 20.116], [5.889, 6.528, 16.464], [2.778, 2.389, 18.235], [8.118, 7.68, 21.944], [7.254, 8.638, 19.672], [0.975, 6.688, 18.254], [8.117, 5.154, 21.75], [2.945, 7.418, 18.18], [1.058, 10.348, 19.655], [4.474, 4.932, 16.04], [4.62, 7.682, 21.942], [9.865, 1.315, 22.233], [1.044, 3.838, 17.784], [9.962, 3.833, 19.758], [2.528, 9.022, 19.434], [6.286, 6.156, 19.857], [8.117, 10.405, 21.75], [6.544, 2.376, 18.105], [6.367, 5.191, 23.707], [10.076, 2.418, 16.087], [6.276, 0.779, 19.692], [1.087, 1.152, 18.154], [1.116, 10.406, 21.746], [9.925, 2.434, 18.187], [9.871, 8.003, 23.756], [4.382, 10.194, 19.45], [4.621, 9.151, 23.331], [1.115, 2.43, 21.939], [1.152, 5.055, 19.618], [4.669, 2.936, 18.574], [4.774, 8.408, 18.584], [9.881, 6.334, 20.203], [6.369, 6.565, 22.234], [4.618, 2.432, 21.94], [9.867, 6.566, 22.232], [6.368, 10.441, 23.709], [2.869, 10.444, 23.698], [8.41, 0.897, 17.961], [2.866, 2.753, 23.754], [3.829, 0.57, 17.739], [4.675, 4.696, 19.698], [2.862, 1.028, 20.103], [9.868, 2.753, 23.757], [9.979, 9.082, 19.128], [2.743, 8.463, 16.521], [9.897, 7.353, 18.767], [5.018, 3.29, 14.369], [8.444, 6.51, 18.161], [2.875, 6.726, 14.191], [3.103, 3.232, 16.339], [7.788, 0.061, 16.401], [2.704, 3.748, 19.787], [3.283, 10.232, 15.592], [4.054, 5.616, 17.949], [6.542, 7.038, 14.534], [7.218, 8.994, 16.891], [7.178, 3.199, 14.943], [1.249, 3.967, 15.592], [10.314, 1.04, 14.896], [4.564, 6.161, 14.335], [7.46, 5.233, 14.343], [8.952, 0.037, 15.17], [2.503, 5.814, 15.69], [1.289, 7.906, 11.543]]}, "structure_after_r2SCAN": {"cell_angstrom": [10.5, 10.5, 29.0], "elements": "Si Si Si O O O O O Si O O O O O O O O O Si O Si O O O Si O O O O O Si O Si O O Si Si O Si Si Si O O O Si O O O Si O O Si O Si Si O O O O O O O O Si O O O Si Si O Si Si Hf O O Hf Hf O Hf O O O O O O Hf O Hf O Hf Hf O O Hf Hf O O O O Hf O O Hf O O O O Hf Hf Hf O Hf O O O O O Hf O O O O O Hf O Hf Hf O Hf O O O Hf O Hf O O O O O Hf O O O O Al O O Al O Al O Bi O Bi O Bi Bi Al O O O O O", "tags": "10100011001001011011010010101011010110001111011001101101000110010101100012212221222112122222121212221112112111221111212111212122111122222121112111111111111111111111", "positions_angstrom": [[5.318, 8.186, 11.148], [5.356, 6.507, 5.859], [5.498, 1.581, 9.199], [4.18, 5.397, 5.698], [1.628, 4.806, 5.626], [1.114, 8.47, 7.793], [4.349, 1.973, 10.306], [5.474, 3.936, 11.916], [8.049, 5.33, 6.071], [6.78, 2.412, 8.524], [10.16, 1.568, 13.171], [6.089, 2.103, 6.007], [2.906, 4.525, 7.922], [3.167, 2.53, 12.401], [0.042, 10.028, 5.994], [8.79, 3.392, 11.804], [5.462, 6.737, 11.891], [6.75, 5.894, 5.266], [3.164, 5.541, 9.202], [6.137, 9.293, 12.014], [1.043, 8.726, 6.201], [5.773, 8.024, 9.614], [2.514, 9.02, 5.642], [9.442, 9.755, 8.327], [0.55, 1.009, 9.524], [4.476, 9.098, 7.545], [2.854, 8.502, 13.431], [7.927, 3.803, 6.579], [2.642, 0.058, 11.768], [8.487, 1.21, 6.776], [8.867, 4.818, 11.044], [9.802, 1.505, 10.408], [0.017, 8.71, 8.951], [10.098, 5.728, 11.645], [3.513, 2.834, 5.985], [2.98, 1.526, 11.117], [9.24, 1.811, 11.895], [0.571, 7.324, 5.54], [4.574, 1.642, 6.358], [4.758, 7.742, 8.379], [4.74, 2.776, 12.764], [1.819, 1.845, 10.065], [6.259, 0.446, 10.075], [5.514, 1.331, 12.59], [0.358, 5.767, 5.979], [9.16, 4.771, 9.452], [3.764, 8.49, 10.965], [5.62, 6.753, 7.442], [9.351, 6.058, 8.505], [2.018, 5.581, 10.382], [7.345, 5.424, 10.986], [4.083, 9.208, 5.964], [4.661, 5.241, 9.877], [1.164, 6.273, 11.652], [9.804, 0.37, 7.198], [9.726, 7.382, 9.388], [4.896, 7.964, 5.24], [0.142, 5.61, 7.6], [4.504, 1.344, 7.963], [7.955, 0.821, 12.071], [1.754, 6.004, 13.118], [0.369, 1.413, 7.903], [4.37, 0.25, 5.54], [5.732, 5.296, 11.119], [9.456, 5.36, 5.244], [0.771, 9.893, 9.857], [3.315, 7.041, 8.545], [2.519, 8.916, 11.903], [6.477, 0.369, 11.688], [8.207, 6.273, 7.391], [3.06, 4.377, 6.299], [7.349, 2.369, 6.988], [6.236, 7.306, 18.083], [9.584, 4.872, 23.417], [6.087, 7.679, 23.472], [7.784, 9.898, 19.314], [0.837, 8.83, 23.042], [9.586, 10.122, 23.418], [7.834, 3.579, 23.046], [8.047, 3.339, 17.706], [0.836, 7.36, 21.651], [0.834, 4.836, 21.459], [2.584, 4.872, 23.413], [9.544, 0.746, 19.839], [1.28, 0.235, 15.087], [2.586, 0.996, 21.943], [6.346, 1.099, 16.091], [7.838, 8.829, 23.046], [6.082, 2.429, 23.473], [6.085, 0.993, 21.948], [0.835, 3.58, 23.041], [7.833, 2.108, 21.66], [6.298, 3.476, 19.583], [2.586, 6.246, 21.943], [7.916, 4.662, 19.315], [4.344, 10.085, 21.46], [5.898, 3.713, 16.549], [2.586, 7.682, 23.468], [4.341, 4.836, 21.461], [4.336, 3.58, 23.043], [2.583, 5.998, 19.793], [5.706, 6.405, 16.332], [2.558, 2.031, 18.003], [7.836, 7.359, 21.657], [6.254, 8.666, 19.651], [0.65, 6.38, 17.915], [7.835, 4.833, 21.463], [2.628, 7.028, 17.701], [0.788, 10.005, 19.391], [4.274, 4.697, 15.816], [4.338, 7.36, 21.655], [9.583, 0.994, 21.946], [0.816, 3.553, 17.619], [9.691, 3.535, 19.586], [2.128, 8.659, 18.901], [6.031, 5.94, 19.669], [7.835, 10.084, 21.463], [6.316, 2.146, 17.91], [6.085, 4.87, 23.42], [9.902, 2.182, 15.924], [6.002, 0.653, 19.462], [0.83, 0.853, 17.924], [0.834, 10.085, 21.459], [9.693, 2.146, 18.064], [9.589, 7.682, 23.469], [4.238, 9.791, 19.202], [4.339, 8.83, 23.044], [0.833, 2.109, 21.652], [0.905, 4.768, 19.365], [4.413, 2.64, 18.321], [4.363, 8.095, 18.091], [9.641, 6.029, 19.912], [6.087, 6.244, 21.947], [4.336, 2.11, 21.654], [9.585, 6.245, 21.945], [6.086, 10.12, 23.422], [2.587, 10.122, 23.412], [8.133, 0.765, 17.806], [2.584, 2.432, 23.467], [3.64, 0.246, 17.5], [4.371, 4.365, 19.447], [2.62, 0.634, 19.827], [9.586, 2.432, 23.47], [9.598, 8.756, 18.957], [2.636, 8.051, 15.876], [9.634, 7.067, 18.492], [4.935, 3.233, 14.288], [8.111, 6.325, 17.988], [2.681, 6.892, 14.379], [2.846, 2.982, 16.093], [7.611, -0.122, 16.297], [2.454, 3.411, 19.56], [3.156, 10.065, 15.31], [3.904, 5.339, 17.752], [6.299, 6.923, 14.395], [7.181, 8.958, 17.252], [7.122, 3.138, 14.925], [0.986, 3.816, 15.476], [10.153, 0.795, 14.787], [4.319, 6.072, 14.246], [7.27, 5.15, 14.21], [8.811, -0.252, 15.104], [2.34, 5.653, 15.764], [1.279, 7.926, 11.421]]}, "run_times": ["melt and quench of 2 cells with the learned potential PET-MAD, 64 runs (164 atoms): 3,528 to 5,524 s each on 4 vCPUs (AMD EPYC).", "r²SCAN relaxation, 128 runs (164 atoms): 132 to 892 s each on 16 vCPUs (AMD EPYC, Intel Xeon).", "HSE06 single point, 4 runs (164 atoms): 434 to 742 s each on 16 vCPUs (AMD EPYC, Intel Xeon)."]}